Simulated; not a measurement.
{"formula": "Ba3Rh2O7", "space_group": "I4/mmm", "property": "electric field gradients and quadrupole couplings", "method": {"name": "r²SCAN", "program": "dft", "known_error": "In our tests on 74 crystals, none a known magnet or with a U, 83 quadrupole couplings lay typically 10% from the measured ones, but small ones can be far off, and in four salts with nearly degenerate d orbitals Fe's Mössbauer splittings were mostly 1.6 to 3 times too large."}, "notes": ["The gradients are for atoms at rest. Vzz is the tensor's principal value of largest size. A coupling is the size of eQVzz/h, for the isotope's tabulated quadrupole moment Q (Stone, IAEA, INDC(NDS)-0833, 2021). A site's number counts its element's sites in the structure's order.", "The gradients are those of the magnetic state, whose order, uneven filling of the orbitals or slight distortion can give a site a gradient or an asymmetry that the structure's symmetry forbids. Where it makes a site's atoms differ, the largest is given. An NQR line leaves out the hyperfine field of that order, which would split it.", "The remaining notes are on the crystal's structure and ground state.", "Without a U, r²SCAN can turn an insulating oxide or halide with moments into a metal.", "r²SCAN can give a metal moments that are too large, or that the real one lacks, and can choose the wrong order."], "caution": "The crystal's structure or ground state is in some doubt; see the notes after the results.", "structure": {"cell": {"a": 4.005, "c": 21.423}, "sites": [["Ba", "2a", 0, 0, 0], ["Ba", "4e", 0, 0, 0.1836], ["Rh", "4e", 0, 0, 0.4036], ["O", "2b", 0, 0, 0.5], ["O", "4e", 0, 0, 0.3098], ["O", "8g", 0, 0.5, 0.0959]], "relaxed_in": "r²SCAN", "starting_structure": "a calculated one from the Alexandria database"}, "values": {"sites": {"Ba1": {"Vzz_1e21_V_per_m2": 2.95, "asymmetry": 0.0, "isotope": "137Ba", "quadrupole_coupling_size_MHz": 16.8, "highest_NQR_line_MHz": 8.41}, "Ba2": {"Vzz_1e21_V_per_m2": null}, "Rh": {"Vzz_1e21_V_per_m2": null}, "O1": {"Vzz_1e21_V_per_m2": 14.3, "asymmetry": 0.0, "Vzz_axis": "along c (towards a neighbouring Rh)", "isotope": "17O", "quadrupole_coupling_size_MHz": 8.85, "highest_NQR_line_MHz": 2.65}, "O2": {"Vzz_1e21_V_per_m2": 12.0, "asymmetry": 0.0, "Vzz_axis": "along c (towards a neighbouring Rh)", "isotope": "17O", "quadrupole_coupling_size_MHz": 7.41, "highest_NQR_line_MHz": 2.22}, "O3": {"Vzz_1e21_V_per_m2": 14.6, "asymmetry": 0.03, "Vzz_axis": "at right angles to c (towards a neighbouring Rh)", "isotope": "17O", "quadrupole_coupling_size_MHz": 9.03, "highest_NQR_line_MHz": 2.71}}}, "ground_state": {"method": "r²SCAN", "program": "dft", "energy_above_hull_meV_per_atom": 50, "magnetic_order": "antiferromagnetic", "kind_of_order_is_decided_in_this_method": false}, "notes_on_the_results": {"notes": ["In 10²¹ V/m², Vzz comes out as +0.26 (asymmetry 0.00) at Ba2 and −3.93 (asymmetry 0.00) at Rh. That isn't given as a value, since it changes much with the k-points.", "By Löwdin's projections, O1's p orbital along the axis of Vzz holds 1.44 electrons, and the two across it 1.75 each on average; O2's p orbital along the axis of Vzz holds 1.44 electrons, and the two across it 1.74 each on average; O3's p orbital along the axis of Vzz holds 1.42 electrons, and the two across it 1.74 each on average. These counts move charge from anions to cations, so they compare only between sites with like neighbours, and to about 0.03 electron. In our tests such counts followed large changes of a gradient, but not always those of about 10%.", "At Ba1, a coarser mesh of k-points may change the gradient by up to a quarter, or by 0.04 × 10²¹ V/m² where it is small.", "The remaining notes are on the crystal's structure and ground state.", "The magnetic order is undecided, since the lowest states are too close to rank with confidence.", "The ground state leaves out spin–orbit coupling, which is strong on Rh, and can change or remove the moments, and with them the order and any gap."]}, "run_times": {"this_property": ["r²SCAN single point with electric field gradients, 2 runs (12 atoms, spin-polarised): 29 s (576 k-points) and 52 s (1,024 k-points) on 16 vCPUs (AMD EPYC).", "r²SCAN single point (12 atoms, 576 k-points, spin-polarised): 43 s on 16 vCPUs (AMD EPYC).", "Together these used 33 vCPU-minutes."]}}